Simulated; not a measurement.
{"formula": "La2Ir2Si", "space_group": "C2/c", "property": "Mössbauer parameters", "of": {"nucleus": "193Ir"}, "method": {"name": "r²SCAN", "program": "dft", "known_error": "These runs use's own PAW data, which differ from the ground state's."}, "notes": ["Spin–orbit coupling is left out, which can move the gradients at and beside Ir. In our tests it moved some heavy elements' by next to nothing, and Bi's in Bi₂Se₃ by over half."], "values": {"sites": {"Ir": {"isomer_shift_mm_per_s": 1.28, "quadrupole_splitting_mm_per_s": 6.98, "Vzz_1e21_V_per_m2": 44.1, "asymmetry": 0.41, "Vzz_axis": "at 85° to its shortest bond (to Si)"}}}, "structure": {"cell": {"a": 9.921, "b": 5.814, "c": 7.757, "beta": 103.7}, "sites": [["La", "8f", 0.1515, 0.1359, 0.1487], ["Ir", "8f", 0.1245, 0.3642, 0.5092], ["Si", "4e", 0, 0.598, 0.25]], "relaxed_in": "r²SCAN", "starting_structure": "a calculated one from the Alexandria database"}, "ground_state": {"method": "r²SCAN", "program": "dft", "energy_above_hull_meV_per_atom": 56, "magnetic_order": "none"}, "notes_on_the_results": {"notes": ["The parameters are for atoms at rest. Velocities are for the γ ray of 73 keV. The splitting has the sign of eQVzz, for the ground level's tabulated quadrupole moment Q of +751 mb (Stone, IAEA, INDC(NDS)-0833, 2021).", "By Löwdin's projections in the DFT code, Ir's d orbitals hold 8.08 electrons, and dxy + dx²−y² − (dxz + dyz)/2 − dz² is −0.15, with z along the axis of Vzz. These counts move charge from anions to cations, so they compare only between sites with like neighbours, and to about 0.03 electron. A positive imbalance makes Vzz more positive, but uneven p orbitals, which aren't counted, often outweigh it.", "The isomer shift is against Ir metal, from the density at the nucleus by a straight line that is fitted to the measured shifts of 7 sites. So few sites make the known error itself unsure, and five of them are complex ions, which we calculated in salts of our own choice."]}, "run_times": {"this_property": ["r²SCAN single point with electric field gradients (10 atoms, 1,764 k-points): 1.9 min on 16 vCPUs (Intel Xeon).", "r²SCAN single point with electric field gradients on a coarser k-mesh as a check (10 atoms, 945 k-points): 2.3 min on 4 vCPUs (Intel Xeon).", "r²SCAN single point (10 atoms, 405 k-points): 25 s on 16 vCPUs (Intel Xeon).", "Together these used 46 vCPU-minutes."]}}